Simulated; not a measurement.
{"formula": "MgH4S2Cl2", "space_group": "C2/m", "property": "spin–orbit splittings at the band edges", "method": {"name": "r²SCAN with spin–orbit coupling", "program": "dft", "known_error": "In our tests on 11 semiconductors with no atom heavier than tellurium, r²SCAN's split-off energies were typically 5% under the measured ones (in Carrier and Wei, arXiv:cond-mat/0403409), while its gaps are usually too narrow, and its spin splittings have had only one test against measurement (Sakano et al., arXiv:1205.3005)."}, "notes": ["The bands, and so the gap, were made self-consistent with spin–orbit coupling, with no atom moved.", "The crystal has an inversion, which with time reversal keeps every level twofold, so no band's spins are split.", "The remaining notes are on the crystal's structure and ground state.", "The gap in r²SCAN+rVV10 is typically 20 to 30% too narrow, by our tests."], "values": {"r²SCAN_gap_without_the_coupling_eV": 4.25, "r²SCAN_gap_with_the_coupling_eV": 4.25, "valence_top_at": "Γ", "conduction_bottom_at": "Γ", "valence_spin_splitting_meV": 0, "valence_spin_splitting_coefficient_α_eV_Å": 0, "conduction_spin_splitting_meV": 0, "conduction_spin_splitting_coefficient_α_eV_Å": 0}, "structure": {"cell": {"a": 7.541, "b": 10.843, "c": 3.611, "beta": 92.51}, "sites": [["Mg", "2a", 0, 0, 0], ["H", "8j", 0.097, 0.3307, 0.204], ["S", "4g", 0, 0.2493, 0], ["Cl", "4i", 0.2227, 0, 0.5053]], "relaxed_in": "r²SCAN+rVV10", "starting_structure": "a calculated one from the Open Quantum Materials Database"}, "ground_state": {"method": "r²SCAN+rVV10", "program": "dft", "energy_above_hull_meV_per_atom": 57, "magnetic_order": "none"}, "notes_on_the_results": {"notes": ["Without the coupling, neither edge is a threefold level that lies clear of the other bands, so no split-off energy is given."]}, "run_times": {"this_property": ["r²SCAN single point, 2 runs (9 atoms): 6 s (72 k-points) and 9 s (250 k-points) on 4 vCPUs (Intel Xeon).", "r²SCAN single point with band energies, 2 runs (9 atoms, 72 k-points): 6 s (bands at 5 k-points) and 11 s (bands at 132 k-points) on 4 vCPUs (Intel Xeon).", "r²SCAN+SOC single point with band energies (9 atoms, 72 k-points, with a search for the band edges over many further k-points): 9 s on 16 vCPUs (Intel Xeon).", "Together these used 4.5 vCPU-minutes."]}}